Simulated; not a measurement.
{"material": "amorphous SiO₂/largely crystalline HfO₂ with an oxide layer of 50% Dy and 50% Gd", "family": "dipole layers between amorphous silica and largely crystalline hafnia", "design": {"dopant": "Dy", "codopant": "Gd", "share": 50}, "added_cations_1e14_per_cm2": {"Dy": 3.63, "Gd": 3.63}, "method": "Learned potentials made this structure. NEP89 quenched the two films, and PET-MAD relaxed them, and then, with every mass set to 25 u, melted the middle of the stack at 5000 K, held it at 3200 K for 4.5 ps, cooled it to 1400 K in 9 ps and then to 100 K, and relaxed it. r²SCAN in VASP at 420 eV (PAW, Γ point, dipole correction) then relaxed it for up to 12 steps, towards 0.12 eV/Å. Atoms tagged 0 stayed where the potentials put them, and those tagged 2 moved as one body. A threshold shift is the vacuum step of a blank, which is the same stack with a layer of HfO₂, less this stack's. The learned potential is poor for open 4f shells, so it melted Y in place of Dy, and only the DFT relaxation tells the two apart. There Dy is trivalent, with its 4f electrons held in the core, so their levels are left out of the gap. The learned potential is poor for open 4f shells, so it melted Y in place of Gd, and only the DFT relaxation tells the two apart. There Gd is trivalent, with its 4f electrons held in the core, so their levels are left out of the gap. Our DFT code has no PAW file of Eu, Gd or Yb with 4f in the core, so VASP calculated these cells. The undoped ones are our DFT code's.", "check_against_measurements": "This method missed its check: for six elements, differences between mean shifts were 0.32 V off, where 0.25 was allowed and predicting no change gives 0.44. That supports a large change's direction, and not its size. The other quantities are unchecked. Measured with Dy alone, in other stacks: about −0.25 V from a 1 nm cap, of which an unknown share reached the interface (Van Elshocht et al., Journal of Vacuum Science and Technology B 27, 209, 2009). Measured with Gd alone, in other stacks: about −0.35 V from a cap of unknown dose, though +0.11 V without the gate's silicon overlayer (Caraveo-Frescas et al., Applied Physics Letters, 2012).", "limits": "There is no silicon channel, gate metal or fixed charge, and the layer was put at the interface by hand. The potentials have no explicit long-range electrostatics. PET-MAD's energies favour large dipoles more than r²SCAN's do, so it probably exaggerates differences between layers. The slab's free faces can set its gap. The melt's height is fixed by an assumed volume for each oxide, which the added thickness mostly repeats.", "note": "This is one small glass. Its step scatters from glass to glass by 0.6 to 1.2 V, depending on the layer, so only the mean of many is a prediction. A state's shares are of its weight inside VASP's PAW spheres, and another division would give other shares.", "caution": "Some of these results are doubtful; see the notes after them.", "zero_of_the_shifts": "The blank only adds HfO₂ to HfO₂, which should shift nothing, yet its vacuum step lies 0.26 ± 0.05 V from that of the stack with no layer, for an unknown cause. So the zero of these shifts is unsure by about that much, and those from the blank were mostly more negative than the measured ones.", "threshold_shift_of_all_cells_V": {"mean": -0.397, "standard_error": 0.07, "cells": 128, "mean_from_the_stack_with_no_layer": -0.133}, "r2SCAN": {"vacuum_step_hafnia_less_silica_eV": -0.684, "slab_gap_eV": 3.888, "highest_filled_state_shares": {"O": 0.9, "Si": 0.0, "Hf": 0.08, "Dy": 0.02, "Gd": 0.0}, "lowest_empty_state_shares": {"O": 0.47, "Si": 0.46, "Hf": 0.01, "Dy": 0.02, "Gd": 0.04}, "threshold_shift_V": -1.012, "largest_force_left_eV_per_angstrom": 0.103, "dopants": {"Dy": {"effective_coordination_number": 5.63, "oxygen_bond_angstrom": 2.259, "share_of_its_oxygens_on_Si": 0.22, "share_of_its_oxygens_on_Hf": 0.78}, "Gd": {"effective_coordination_number": 4.88, "oxygen_bond_angstrom": 2.266, "share_of_its_oxygens_on_Si": 0.58, "share_of_its_oxygens_on_Hf": 0.42}}, "Si_O_Si_bridges": 42, "oxygens_on_one_Si": 12, "O_O_bonds": 0}, "structure_from_the_learned_potentials": {"cell_angstrom": [10.5, 10.5, 29.0], "elements": "O O O O O Si Si O O O O O O O Si O O Si O O O Si Si Si Si O O Si O O O Si O Si O O O O O O O Si O O O Si O Si O O Si Si O O Si O Si O O Si Si O O O Si O Si O O Si O Si O O O O Hf Hf O Hf Hf O O O O O O O O Hf O O Hf Hf O Hf O Hf Hf O O O Hf O Hf Hf O Hf O Hf O O O O Hf O Hf Hf O Hf O Hf O Hf O O O O O O O O O O O O O O O Hf Hf Hf O O Dy Gd O O O O O O Dy O O Dy O O Gd O Gd Gd Dy O", "tags": "00010000110000011110000101110100111110010010011010111110110100111001111021121221221111122221212221111121122211212212122211121112221211222121211211111111111111111111", "positions_angstrom": [[8.595, 2.858, 5.068], [7.49, 2.323, 7.379], [4.572, 2.184, 7.663], [3.377, 10.091, 12.455], [8.938, 7.068, 8.32], [7.246, 3.088, 5.97], [4.482, 1.883, 6.074], [7.182, 4.684, 6.252], [5.144, 1.998, 12.634], [3.559, 1.198, 9.537], [0.291, 10.341, 7.733], [3.583, 8.041, 5.616], [9.866, 8.601, 6.027], [5.073, 6.066, 6.181], [10.054, 2.414, 5.671], [10.378, 4.753, 11.521], [10.495, 5.835, 13.772], [4.178, 2.689, 9.18], [3.387, 4.214, 9.471], [5.875, 2.416, 5.39], [7.478, 7.368, 6.218], [3.532, 6.531, 6.221], [8.811, 2.454, 8.301], [4.469, 9.034, 11.875], [6.568, 6.095, 6.755], [9.188, 3.727, 9.253], [1.92, 10.089, 10.249], [5.813, 3.184, 11.749], [2.935, 6.519, 7.741], [2.298, 5.384, 12.357], [10.207, 0.818, 5.333], [3.209, 9.513, 6.204], [7.223, 4.9, 14.531], [10.216, 8.881, 11.567], [0.644, 9.93, 12.366], [1.981, 1.753, 12.165], [8.953, 1.135, 9.22], [2.65, 5.409, 5.407], [6.499, 6.269, 8.376], [4.718, 1.439, 17.978], [4.184, 0.282, 5.829], [2.167, 3.931, 5.948], [0.845, 5.57, 9.319], [8.343, 9.506, 7.845], [10.048, 2.59, 7.281], [7.7, 6.814, 9.346], [5.456, 2.926, 10.148], [9.527, 10.202, 8.743], [8.565, 5.836, 10.343], [0.786, 3.398, 5.244], [0.445, 4.993, 15.146], [1.99, 0.203, 11.806], [9.906, 9.276, 10.011], [4.319, 9.146, 10.218], [0.84, 5.924, 12.331], [2.064, 4.099, 7.582], [3.272, 10.072, 9.338], [6.086, 9.449, 12.199], [1.741, 9.798, 5.609], [9.947, 4.955, 9.95], [8.673, 8.107, 7.051], [3.147, 9.31, 7.806], [0.372, 7.368, 11.7], [4.304, 7.687, 12.71], [7.27, 8.35, 11.871], [3.262, 2.797, 5.543], [2.335, 5.307, 8.653], [7.168, 8.016, 10.258], [9.57, 4.115, 15.477], [8.19, 5.02, 15.822], [8.738, 8.917, 12.254], [0.245, 10.005, 6.143], [3.865, 2.725, 23.865], [2.572, 2.859, 19.986], [1.687, 4.066, 14.721], [1.423, 2.724, 23.925], [8.702, 0.885, 19.751], [2.572, 4.473, 23.5], [9.073, 7.973, 21.911], [0.677, 9.575, 18.044], [10.484, 6.223, 22.401], [9.113, 9.728, 23.861], [10.35, 6.154, 20.297], [7.742, 6.167, 19.675], [4.826, 6.231, 20.162], [4.577, 9.762, 20.206], [8.76, 6.539, 15.906], [9.113, 2.728, 23.864], [6.671, 2.725, 23.918], [2.571, 0.973, 23.499], [6.352, 0.976, 22.1], [7.675, 9.753, 20.195], [7.818, 4.475, 23.492], [3.949, 4.367, 19.752], [1.423, 9.722, 23.924], [10.486, 2.725, 22.395], [9.075, 0.982, 21.907], [3.083, 4.418, 16.375], [0.982, 2.553, 18.794], [7.476, 8.196, 18.007], [4.496, 10.305, 15.337], [9.721, 9.606, 16.572], [2.572, 7.972, 23.501], [2.155, 0.622, 18.765], [0.81, 6.227, 18.48], [5.234, 6.226, 22.391], [6.348, 4.476, 22.101], [7.819, 7.974, 23.493], [3.843, 6.03, 15.462], [6.404, 2.634, 17.781], [3.825, 0.976, 21.913], [10.355, 4.349, 18.431], [6.672, 6.226, 23.917], [3.865, 9.728, 23.871], [8.669, 8.1, 19.748], [3.823, 7.979, 21.914], [3.775, 7.997, 19.729], [7.822, 0.976, 23.491], [1.1, 0.974, 22.11], [10.487, 9.723, 22.394], [4.551, 7.826, 17.953], [8.886, 4.493, 19.829], [10.187, 1.095, 18.159], [5.234, 2.725, 22.392], [7.584, 0.932, 18.029], [3.923, 2.92, 15.285], [10.123, 2.653, 20.351], [1.098, 4.476, 22.114], [1.425, 6.223, 23.932], [3.868, 6.226, 23.868], [10.208, 9.749, 20.06], [6.673, 9.726, 23.919], [2.132, 9.524, 16.629], [1.903, 2.844, 17.076], [9.07, 4.481, 21.909], [3.821, 4.479, 21.911], [9.113, 6.224, 23.872], [7.485, 4.578, 17.216], [1.1, 7.97, 22.112], [3.838, 1.118, 19.775], [5.234, 9.726, 22.395], [8.001, 8.405, 16.122], [7.687, 2.946, 19.447], [6.35, 7.976, 22.102], [5.358, 6.158, 13.825], [8.335, 5.064, 12.658], [5.102, 2.725, 20.267], [10.072, 7.794, 18.244], [6.916, 2.225, 15.893], [1.084, 5.795, 16.405], [2.606, 5.24, 18.514], [6.155, 7.554, 15.673], [8.813, 1.063, 16.285], [4.904, 4.259, 17.908], [1.938, 7.978, 19.057], [6.217, 6.375, 17.985], [7.646, 10.138, 15.072], [7.138, 6.93, 12.634], [5.974, 0.901, 14.354], [7.404, 3.359, 11.9], [3.104, 3.355, 13.092], [3.937, 8.288, 15.939], [3.144, 1.05, 16.488], [5.031, 4.491, 12.382]]}, "structure_after_r2SCAN": {"cell_angstrom": [10.5, 10.5, 29.0], "elements": "O O O O O Si Si O O O O O O O Si O O Si O O O Si Si Si Si O O Si O O O Si O Si O O O O O O O Si O O O Si O Si O O Si Si O O Si O Si O O Si Si O O O Si O Si O O Si O Si O O O O Hf Hf O Hf Hf O O O O O O O O Hf O O Hf Hf O Hf O Hf Hf O O O Hf O Hf Hf O Hf O Hf O O O O Hf O Hf Hf O Hf O Hf O Hf O O O O O O O O O O O O O O O Hf Hf Hf O O Dy Gd O O O O O O Dy O O Dy O O Gd O Gd Gd Dy O", "tags": "00010000110000011110000101110100111110010010011010111110110100111001111021121221221111122221212221111121122211212212122211121112221211222121211211111111111111111111", "positions_angstrom": [[8.595, 2.858, 5.068], [7.49, 2.323, 7.379], [4.572, 2.184, 7.663], [3.273, 10.212, 12.362], [8.938, 7.068, 8.32], [7.246, 3.088, 5.97], [4.482, 1.883, 6.074], [7.182, 4.684, 6.252], [4.864, 2.026, 12.488], [3.466, 1.201, 9.492], [0.291, 10.341, 7.733], [3.583, 8.041, 5.616], [9.866, 8.601, 6.027], [5.073, 6.066, 6.181], [10.054, 2.414, 5.671], [10.33, 4.72, 11.51], [10.264, 5.908, 13.695], [4.13, 2.678, 9.154], [3.355, 4.202, 9.477], [5.875, 2.416, 5.39], [7.478, 7.368, 6.218], [3.532, 6.531, 6.221], [8.811, 2.454, 8.301], [4.306, 9.056, 11.836], [6.568, 6.095, 6.755], [9.151, 3.748, 9.229], [1.811, 10.074, 10.177], [5.664, 3.171, 11.67], [2.935, 6.519, 7.741], [2.189, 5.501, 12.389], [10.207, 0.818, 5.333], [3.209, 9.513, 6.204], [6.742, 4.769, 14.402], [10.087, 8.869, 11.567], [0.548, 9.914, 12.344], [1.731, 1.781, 11.967], [8.976, 1.142, 9.22], [2.65, 5.409, 5.407], [6.499, 6.269, 8.376], [4.136, 1.262, 17.769], [4.184, 0.282, 5.829], [2.167, 3.931, 5.948], [0.83, 5.557, 9.307], [8.343, 9.506, 7.845], [10.048, 2.59, 7.281], [7.689, 6.822, 9.349], [5.442, 2.891, 10.059], [9.527, 10.202, 8.743], [8.536, 5.838, 10.344], [0.786, 3.398, 5.244], [0.056, 4.892, 14.978], [1.841, 0.223, 11.71], [9.818, 9.269, 10.017], [4.202, 9.129, 10.191], [0.698, 5.951, 12.314], [2.064, 4.099, 7.582], [3.192, 10.079, 9.308], [5.922, 9.427, 12.153], [1.741, 9.798, 5.609], [9.923, 4.952, 9.947], [8.673, 8.107, 7.051], [3.147, 9.31, 7.806], [0.251, 7.372, 11.635], [4.012, 7.766, 12.719], [7.132, 8.339, 11.872], [3.262, 2.797, 5.543], [2.335, 5.307, 8.653], [7.111, 8.006, 10.256], [9.113, 4.077, 15.164], [7.718, 4.893, 15.681], [8.61, 8.898, 12.263], [0.245, 10.005, 6.143], [3.191, 2.554, 23.606], [1.968, 2.685, 19.725], [1.236, 3.911, 14.523], [0.749, 2.553, 23.667], [8.107, 0.712, 19.511], [1.898, 4.303, 23.241], [8.399, 7.802, 21.652], [0.082, 9.399, 17.846], [9.81, 6.052, 22.142], [8.439, 9.558, 23.603], [9.71, 5.973, 20.054], [7.134, 6.0, 19.435], [4.212, 6.064, 19.94], [3.94, 9.587, 19.956], [8.274, 6.415, 15.732], [8.439, 2.557, 23.605], [5.997, 2.555, 23.66], [1.898, 0.803, 23.24], [5.678, 0.805, 21.842], [7.088, 9.59, 19.935], [7.144, 4.304, 23.234], [3.349, 4.198, 19.545], [0.749, 9.551, 23.666], [9.812, 2.554, 22.137], [8.401, 0.811, 21.649], [2.64, 4.205, 16.228], [0.377, 2.402, 18.55], [6.883, 8.028, 17.812], [3.906, 10.093, 15.217], [9.153, 9.433, 16.362], [1.898, 7.802, 23.243], [1.556, 0.453, 18.516], [0.235, 6.071, 18.285], [4.56, 6.055, 22.132], [5.674, 4.305, 21.843], [7.145, 7.804, 23.235], [3.413, 5.731, 15.223], [5.833, 2.438, 17.589], [3.151, 0.805, 21.655], [9.778, 4.192, 18.184], [5.998, 6.055, 23.658], [3.191, 9.557, 23.612], [8.064, 7.921, 19.515], [3.15, 7.809, 21.656], [3.168, 7.818, 19.486], [7.148, 0.805, 23.232], [0.426, 0.804, 21.851], [9.814, 9.552, 22.136], [3.913, 7.619, 17.708], [8.265, 4.332, 19.551], [9.604, 0.937, 17.916], [4.56, 2.554, 22.134], [7.009, 0.76, 17.787], [3.448, 2.678, 15.13], [9.513, 2.492, 20.091], [0.424, 4.305, 21.855], [0.751, 6.052, 23.673], [3.194, 6.055, 23.609], [9.598, 9.589, 19.824], [5.999, 9.556, 23.66], [1.523, 9.312, 16.435], [1.37, 2.709, 16.873], [8.396, 4.311, 21.65], [3.147, 4.309, 21.653], [8.439, 6.054, 23.614], [7.038, 4.411, 17.075], [0.426, 7.799, 21.854], [3.22, 0.951, 19.541], [4.56, 9.556, 22.137], [7.456, 8.247, 15.962], [7.072, 2.758, 19.245], [5.676, 7.806, 21.844], [5.008, 6.096, 13.687], [8.139, 5.028, 12.679], [4.474, 2.547, 20.031], [9.48, 7.616, 18.025], [6.386, 2.103, 15.715], [0.653, 5.661, 16.26], [2.034, 5.108, 18.366], [5.644, 7.321, 15.553], [8.252, 0.891, 16.047], [4.334, 4.076, 17.688], [1.324, 7.823, 18.86], [5.615, 6.227, 17.734], [7.046, 9.958, 14.924], [6.921, 6.934, 12.638], [5.368, 0.766, 14.234], [7.25, 3.296, 11.894], [2.853, 3.363, 12.959], [3.291, 8.072, 15.671], [2.544, 0.84, 16.315], [4.854, 4.496, 12.188]]}, "notes_on_the_results": {"known_limit": "Where our DFT code holds a lanthanide's 4f shell in the core, it uses pslibrary's PAW files with an added f projector. That projector was set by agreement with VASP, so a repeat in VASP isn't wholly independent. "}, "run_times": ["melt and quench of 2 cells with the learned potential PET-MAD, 64 runs (164 atoms): 2,118 to 5,476 s each on 4 vCPUs (AMD EPYC, Intel Xeon).", "r²SCAN relaxation in VASP, 128 runs (164 atoms): 1,031 to 5,583 s each on 16 vCPUs (AMD EPYC, Intel Xeon).", "HSE06 single point in VASP, 4 runs (164 atoms): 1,487 to 2,239 s each on 16 vCPUs (AMD EPYC)."]}